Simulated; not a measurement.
{"formula": "LiIrSn4", "space_group": "I4/mcm", "property": "relaxed structure and formation energy", "method": {"name": "r²SCAN", "program": "dft", "known_error": "On alloys and other crystals with few anions or none in our tests, it missed measured formation enthalpies by 0.05 eV per atom and volumes by 1.5% on average. Its competing phases and elements may have used one too. Put on one zero, their energies agreed within 0.13 meV per atom in nine of ten, but about one magnetic run in fifty ended in another state."}, "notes": ["A learned potential took the relaxation's first steps, and DFT finished it. No distortion of lower symmetry was looked for, except any that an order of spins or orbitals brings, so the crystal may be unstable against one.", "The values with spin–orbit coupling rest on a further run, with no atom moved. All the others leave it out.", "The hull is built from a list of measured and predicted phases of these elements, in the same method. Most of those were relaxed by a learned potential and then loosely by DFT, which in a few left the potential's cell as it was.", "In our tests the cohesive energies of 22 transition metals missed by 0.4 eV per atom on average, and a compound carries its elements' errors in proportion.", "The states at the Fermi level are averaged over about 0.1 eV.", "The formation energy is relative to bcc Li, fcc Ir and grey Sn.", "Our list of phases has no other structure of this formula, so none was compared.", "r²SCAN puts grey tin, the reference for Sn, about 0.1 eV per atom too far below white tin, the metal (against the real difference in Mehl et al., arXiv:2010.07168). So a metal's formation energy can be about 0.1 eV too high for each Sn atom, as our fit to measured intermetallics also finds, with a wide scatter. That changes its energy above the hull only where elemental Sn is a competing phase."], "structure": {"cell": {"a": 6.62, "c": 11.399}, "sites": [["Li", "4c", 0, 0, 0], ["Ir", "4a", 0, 0, 0.25], ["Sn", "16l", 0.1578, 0.6578, 0.135]], "relaxed_in": "r²SCAN", "before_relaxation": {"source": "a measured one from the Crystallography Open Database", "space_group": "I4/mcm", "cell": {"a": 6.573, "c": 11.304}, "sites": [["Li", "4c", 0, 0, 0], ["Ir", "4a", 0, 0, 0.25], ["Sn", "16l", 0.1581, 0.6581, 0.1344]]}}, "values": {"formation_energy_eV_per_atom": -0.282, "energy_above_hull_meV_per_atom": 0, "cohesive_energy_eV_per_atom": 3.91, "band_gap_eV": 0.0, "states_at_fermi_level_per_eV_per_atom": 0.2, "unenhanced_sommerfeld_coefficient_mJ_per_K2_per_mol_of_atoms": 0.48, "density_g_per_cm3": 8.96, "volume_Å3_per_atom": 20.82, "magnetic_order": "none", "formation_energy_with_spin_orbit_eV_per_atom": -0.273, "band_gap_with_spin_orbit_eV": 0.0, "states_at_fermi_level_with_spin_orbit_per_eV_per_atom": 0.19, "dimensions_of_bonding": 3, "is_polar": false, "nearest_neighbours_Å": {"Ir–Sn": 2.82, "Li–Ir": 2.85}, "neighbours": {"Li": "2 Ir at 2.85 Å and 8 Sn at 2.93 Å", "Ir": "8 Sn at 2.82 Å and 2 Li at 2.85 Å", "Sn": "2 Ir at 2.82 Å, 2 Li at 2.93 Å and 9 Sn at 2.95 to 3.53 Å"}, "lowest_mixture_of_other_formulas": [{"formula": "IrSn2", "space_group": "Fm-3m", "share_of_atoms": 0.5, "formation_energy_eV_per_atom": -0.298, "structure_is_from": "the Materials Project"}, {"formula": "LiSn", "space_group": "I4_1/amd", "share_of_atoms": 0.333, "formation_energy_eV_per_atom": -0.329, "structure_is_from": "the Materials Project"}, {"formula": "Sn", "share_of_atoms": 0.167}], "energy_above_that_mixture_meV_per_atom": -23}, "measured": ["Measured at an unlisted temperature: a = 6.573 Å and c = 11.304 Å (Wu et al., Zeitschrift für anorganische und allgemeine Chemie 628, 1484, 2002; COD 1536693). The relaxed volume is 2.3% larger. In the measured cell, the relaxed fractional coordinates put every atom within 0.01 Å of its measured place.", "Measured: volume 20.35 Å³/atom (diffraction)."], "notes_on_the_results": {"notes": ["The relaxed crystal is itself among the listed phases, one from the Materials Project, and the Materials Project or the COD lists a sample in its space group.", "No moments survive from a start with parallel spins.", "It has no gap, as the valence and conduction bands overlap, by at least 0.67 eV.", "With spin–orbit coupling it has no gap, as the valence and conduction bands overlap by at least 0.62 eV. Without it there is none, as they overlap by at least 0.67 eV. The two overlaps come from different k-points, so a change in them needn't all be the coupling's."]}, "run_times": {"relaxation_and_ground_state": ["r²SCAN single point, 4 runs (12 atoms): from 13 s (36 k-points, spin-polarised) to 22 s (147 k-points, spin-polarised, light settings) on 4 vCPUs (AMD EPYC), summing to 65 s.", "r²SCAN relaxation (12 atoms, 144 k-points, 5 steps): 7 s on 16 vCPUs (AMD EPYC).", "r²SCAN single point with band energies, 2 runs (12 atoms, 200 k-points): 9 s (bands at 90 k-points) and 17 s (bands at 303 k-points) on 16 vCPUs (AMD EPYC).", "r²SCAN single point with band energies, 2 runs (12 atoms, 200 k-points): 16 s (bands at 11 k-points) and 18 s (bands at 25 k-points) on 4 vCPUs (AMD EPYC).", "r²SCAN single point with density of states (12 atoms, 75 k-points, 600-point k-mesh for the density of states): 17 s on 4 vCPUs (AMD EPYC).", "r²SCAN+SOC single point with density of states (12 atoms, 75 k-points, 600-point k-mesh for the density of states): 23 s on 16 vCPUs (AMD EPYC).", "r²SCAN+SOC single point with band energies (12 atoms, 75 k-points, bands at 12 k-points): 11 s on 16 vCPUs (AMD EPYC).", "Together these used 26 vCPU-minutes."]}}